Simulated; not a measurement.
{"formula": "Y12Ni6Pb", "space_group": "Im-3", "property": "surface energy and work function", "of": {"face": "(1 1 0)", "terminations": ["Pb, with YNi at 0.81 Å beneath it as cut", "YNi, with 2 Y at 0.49 Å beneath it as cut"]}, "method": {"name": "r²SCAN on a slab", "program": "dft", "known_error": "In our r²SCAN tests on four faces of Fe and Ni, work functions were 0.25 to 1.0 eV too low, and Fe's mean surface energy matched measurement; other magnets' are untested."}, "notes": ["Those differ slightly, which adds to the error of any difference between the runs, and can by itself fail a check.", "The slab was started in the crystal's magnetic order, and no other was tried at the face.", "The surface stress is rough: in our test on one face of a metal, it went from 0.8 to 1.9 N/m with the mesh and the thickness.", "The cut breaks 20.8 Y–Y (3.58 to 3.70 Å), 8.9 Y–Pb (3.50 Å), 5.9 Y–Ni (2.90 Å) and 1.5 Ni–Ni (2.34 Å) bonds per nm², for the two new faces together.", "The slab's two sides differ, so its energy and stress are their means, and any pair of numbers is in the order of the terminations.", "The slab is bare and stoichiometric. A learned potential (PET-OMat) chose its cut and starting positions, from which r²SCAN relaxed it, with its middle held. A reconstruction may have been missed, and no other thickness was tried.", "The values leave out spin–orbit coupling."], "caution": "The crystal's structure or ground state is in some doubt; see the notes after the results.", "values": {"mean_surface_energy_J_per_m2": 1.15, "work_function_eV": [3.8, 3.29], "mean_tensile_surface_stress_averaged_over_directions_N_per_m": 0.5, "outer_atoms_move_out_from_slab_middle_A": [{"Pb": -0.3}, {"Ni": -0.23, "Y": -0.15}]}, "structure": {"cell": {"a": 9.753}, "sites": [["Y", "24g", 0, 0.1895, 0.3053], ["Ni", "12e", 0.1199, 0, 0.5], ["Pb", "2a", 0, 0, 0]], "relaxed_in": "r²SCAN", "starting_structure": "a calculated one from the Materials Project", "slab": {"atoms": 38, "thickness_A": 13.8, "surface_cell": {"a": 8.45, "b": 8.45, "gamma": 109.5}}}, "ground_state": {"method": "r²SCAN", "program": "dft", "energy_above_hull_meV_per_atom": 0, "magnetic_order": "ferromagnetic", "kind_of_order_is_decided_in_this_method": false}, "notes_on_the_results": {"notes": ["Another cut of this face gives 1.14 J/m².", "The remaining notes are on the crystal's structure and ground state.", "The magnetic order is undecided, since a rougher run with opposed spins, which are slight within the atomic spheres, ended near or below parallel spins and wasn't followed up. DFT often gives a metal weak moments that the real one lacks, so this one's may not be real."]}, "run_times": {"this_property": ["The learned potential PET-OMat, first guess at the structure, which DFT may not use (19 atoms): 10 s on 4 vCPUs (Intel Xeon).", "The learned potential PET-OMat, screening and relaxations of candidate slabs, 4 runs (at most 96 atoms): from 47 s (1 face) to 3.2 min (8 faces) on 16 vCPUs, summing to 6.3 min.", "r²SCAN relaxation in a fixed cell, 6 runs (spin-polarised, cell with vacuum): from 3.7 min (57 atoms, 16 k-points, 5 steps) to 72 min (76 atoms, 15 k-points, 14 steps) on 16 vCPUs, summing to 2.4 h.", "r²SCAN single point, 5 runs (spin-polarised, cell with vacuum): from 3.1 min (57 atoms, 36 k-points) to 11 min (38 atoms, 49 k-points) on 16 vCPUs, summing to 42 min.", "r²SCAN single point, 2 runs (19 atoms, spin-polarised): 3.8 min (504 k-points) and 5.1 min (490 k-points) on 16 vCPUs.", "r²SCAN single point (38 atoms, 280 k-points, spin-polarised): 19 s on one H100 GPU.", "r²SCAN single point (19 atoms, 476 k-points, spin-polarised): 17 min on 16 vCPUs (AMD EPYC).", "Together these used 57 vCPU-hours and 19 s of an H100.", "These runs were for 5 cuts of its faces together."]}}